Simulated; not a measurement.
{"material": "amorphous Ti₀.₆Ga₀.₄O₁.₁N₀.₄₇ on GaN", "family": "amorphous insulators on GaN and silicon carbide", "design": {"channel": "GaN", "host": "Ti", "guest": "Ga", "share": 0.4, "nitrogen": 0.3}, "what": "one periodic stack of amorphous Ti₀.₆Ga₀.₄O₁.₁N₀.₄₇ and GaN(0001), with two interfaces", "formula": "Ga139Ti29H18N145O58", "method": "Quenched from the melt with the learned potential PET-MAD, and partly relaxed in r²SCAN with the channel's inner planes held. The barriers use this stack's line-up, HSE06 edges for the channel, and dielectric-dependent PBE0 edges for the vibrating glass. The channel is two mirrored halves, whose backs are capped with hydrogen and face each other across a gap.", "check_against_measurements": {"summary": "Barriers for holes were compared with 18 photoemission values from three groups, mostly of simple oxides on GaN. A change of insulator within one group's values was 0.63 eV off, against 1.03 eV for predicting no change, but among the metal oxides alone it was hardly better than predicting no change. Barriers for electrons failed the same check (1.6 eV off, no better than no change), and oxynitrides, the interface's own dipole and the other properties are unchecked.", "properties": {"barrier for holes": {"bar": "missed, with an error in a change of 0.63 eV, where 0.5 was allowed and predicting no change gives 1.03", "least_change_taken_as_resolved": "0.65 eV"}}, "failed": {"barrier for electrons": "an error in a change of 1.63 eV, against a bar of 0.50 and 1.60 for predicting no change"}}, "known_limit": "Against 12 measured cases on GaN and SiC, ten of this method's conduction edges were within about 0.8 eV, as often high as low. MgO's was about 3 eV too low, and that of an oxide of Al and Ti 1.5 eV too high. So a change in the barrier for electrons between insulators was no better than predicting none.", "caveats": ["By our own rule, a cell is partly crystallised if its cations' strongest Bragg peak is over half a perfect crystal's. Glassy ones have 0.15 to 0.4 of it, and some lie between.", "The hybrid's gaps of these glasses can miss those of real films by about 2 eV either way. Silica's is 9.9 eV against a measured 8.9 (Afanas'ev and Stesmans, 2000), and MgO's barriers on GaN are 2.3 eV for holes and 0.1 for electrons, against a measured 1.2 and 2.8 (Supardan and colleagues, 2019)."], "against_photoemission": "This very pair wasn't compared. In the check's TiO₂ on GaN, the insulator's conduction edge over the channel's valence edge is 0.53 eV above one group's measured value, and the barrier for holes is 0.34 eV above one group's measured value. Nitrogen moves the valence edge, and this design may miss by another amount.", "quench_ps": 14.1, "partly_crystallised": false, "strongest_bragg_peak_of_the_cations": 0.36, "barriers_ev": {"electrons": 0.301, "holes": 0.184}, "r2scan_gap_at_one_k_point_ev": 1.778, "largest_force_left_ev_angstrom": 0.38, "structure_from_learned_potential": {"lattice_angstrom": [[9.567, 5.524, 0.0], [-9.567, 5.524, 0.0], [0.0, 0.0, 48.057]], "sites_fractional": [["Ga", 0.0029, 0.5036, 0.5835], ["Ga", 0.1673, 0.8392, 0.584], ["Ga", 0.0007, 0.0045, 0.5829], ["Ga", 0.1681, 0.3381, 0.5825], ["Ga", 0.334, 0.6716, 0.5814], ["Ga", 0.3341, 0.171, 0.5826], ["Ga", 0.499, 0.5014, 0.583], ["Ga", 0.6655, 0.8394, 0.5841], ["Ga", 0.5021, 0.004, 0.5837], ["Ga", 0.667, 0.3325, 0.5838], ["Ga", 0.8369, 0.6685, 0.5851], ["Ga", 0.8388, 0.1721, 0.5854], ["N", 0.1674, 0.6733, 0.5703], ["N", 0.3344, 0.0044, 0.5702], ["N", 0.1671, 0.1702, 0.57], ["N", 0.3348, 0.5035, 0.5694], ["N", 0.5007, 0.8375, 0.5695], ["N", 0.5025, 0.3365, 0.5702], ["N", 0.6685, 0.6704, 0.5723], ["N", 0.8343, 0.0036, 0.5706], ["N", 0.6709, 0.1692, 0.5707], ["N", 0.8325, 0.5008, 0.5709], ["N", 0.9996, 0.8368, 0.5707], ["N", 0.002, 0.3366, 0.5696], ["Ga", 0.1664, 0.6676, 0.5297], ["Ga", 0.3335, 0.0002, 0.5298], ["Ga", 0.1666, 0.167, 0.5295], ["Ga", 0.3334, 0.5, 0.5292], ["Ga", 0.5006, 0.8343, 0.5294], ["Ga", 0.5006, 0.3336, 0.5296], ["Ga", 0.6675, 0.6676, 0.5306], ["Ga", 0.8334, 0.0009, 0.53], ["Ga", 0.6677, 0.1669, 0.5301], ["Ga", 0.8331, 0.5, 0.5301], ["Ga", 0.9999, 0.8336, 0.53], ["Ga", 0.9997, 0.3332, 0.5297], ["N", 0.0, 0.5, 0.5165], ["N", 0.1667, 0.8333, 0.5165], ["N", 0.0, 0.0, 0.5165], ["N", 0.1667, 0.3333, 0.5165], ["N", 0.3333, 0.6667, 0.5165], ["N", 0.3333, 0.1667, 0.5165], ["N", 0.5, 0.5, 0.5165], ["N", 0.6667, 0.8333, 0.5165], ["N", 0.5, 0.0, 0.5165], ["N", 0.6667, 0.3333, 0.5165], ["N", 0.8333, 0.6667, 0.5165], ["N", 0.8333, 0.1667, 0.5165], ["Ga", 0.0, 0.5, 0.4758], ["Ga", 0.1667, 0.8333, 0.4758], ["Ga", 0.0, 0.0, 0.4758], ["Ga", 0.1667, 0.3333, 0.4758], ["Ga", 0.3333, 0.6667, 0.4758], ["Ga", 0.3333, 0.1667, 0.4758], ["Ga", 0.5, 0.5, 0.4758], ["Ga", 0.6667, 0.8333, 0.4758], ["Ga", 0.5, 0.0, 0.4758], ["Ga", 0.6667, 0.3333, 0.4758], ["Ga", 0.8333, 0.6667, 0.4758], ["Ga", 0.8333, 0.1667, 0.4758], ["N", 0.1667, 0.6667, 0.4624], ["N", 0.3333, 1.0, 0.4624], ["N", 0.1667, 0.1667, 0.4624], ["N", 0.3333, 0.5, 0.4624], ["N", 0.5, 0.8333, 0.4624], ["N", 0.5, 0.3333, 0.4624], ["N", 0.6667, 0.6667, 0.4624], ["N", 0.8333, 1.0, 0.4624], ["N", 0.6667, 0.1667, 0.4624], ["N", 0.8333, 0.5, 0.4624], ["N", 0.0, 0.8333, 0.4624], ["N", 1.0, 0.3333, 0.4624], ["Ga", 0.1667, 0.6667, 0.4217], ["Ga", 0.3333, 1.0, 0.4217], ["Ga", 0.1667, 0.1667, 0.4217], ["Ga", 0.3333, 0.5, 0.4217], ["Ga", 0.5, 0.8333, 0.4217], ["Ga", 0.5, 0.3333, 0.4217], ["Ga", 0.6667, 0.6667, 0.4217], ["Ga", 0.8333, 1.0, 0.4217], ["Ga", 0.6667, 0.1667, 0.4217], ["Ga", 0.8333, 0.5, 0.4217], ["Ga", 0.0, 0.8333, 0.4217], ["Ga", 1.0, 0.3333, 0.4217], ["N", 0.0, 0.5, 0.4084], ["N", 0.1667, 0.8333, 0.4084], ["N", 0.0, 0.0, 0.4084], ["N", 0.1667, 0.3333, 0.4084], ["N", 0.3333, 0.6667, 0.4084], ["N", 0.3333, 0.1667, 0.4084], ["N", 0.5, 0.5, 0.4084], ["N", 0.6667, 0.8333, 0.4084], ["N", 0.5, 0.0, 0.4084], ["N", 0.6667, 0.3333, 0.4084], ["N", 0.8333, 0.6667, 0.4084], ["N", 0.8333, 0.1667, 0.4084], ["Ga", 0.0, 0.5, 0.3677], ["Ga", 0.1667, 0.8333, 0.3677], ["Ga", 0.0, 0.0, 0.3677], ["Ga", 0.1667, 0.3333, 0.3677], ["Ga", 0.3333, 0.6667, 0.3677], ["Ga", 0.3333, 0.1667, 0.3677], ["Ga", 0.5, 0.5, 0.3677], ["Ga", 0.6667, 0.8333, 0.3677], ["Ga", 0.5, 0.0, 0.3677], ["Ga", 0.6667, 0.3333, 0.3677], ["Ga", 0.8333, 0.6667, 0.3677], ["Ga", 0.8333, 0.1667, 0.3677], ["N", 0.1667, 0.6667, 0.3543], ["N", 0.3333, 1.0, 0.3543], ["N", 0.1667, 0.1667, 0.3543], ["N", 0.3333, 0.5, 0.3543], ["N", 0.5, 0.8333, 0.3543], ["N", 0.5, 0.3333, 0.3543], ["N", 0.6667, 0.6667, 0.3543], ["N", 0.8333, 1.0, 0.3543], ["N", 0.6667, 0.1667, 0.3543], ["N", 0.8333, 0.5, 0.3543], ["N", 0.0, 0.8333, 0.3543], ["N", 1.0, 0.3333, 0.3543], ["H", 0.3333, 1.0, 0.3331], ["H", 0.1667, 0.1667, 0.3331], ["H", 0.3333, 0.5, 0.3331], ["H", 0.5, 0.8333, 0.3331], ["H", 0.6667, 0.6667, 0.3331], ["H", 0.6667, 0.1667, 0.3331], ["H", 0.8333, 0.5, 0.3331], ["H", 0.0, 0.8333, 0.3331], ["H", 1.0, 0.3333, 0.3331], ["Ga", 0.0036, 0.4997, 0.9993], ["Ga", 0.165, 0.8337, 0.9984], ["Ga", 0.9961, 0.9956, 0.9999], ["Ga", 0.1643, 0.3293, 0.0001], ["Ga", 0.3357, 0.6672, 0.0024], ["Ga", 0.3352, 0.1693, 0.9993], ["Ga", 0.498, 0.5021, 0.0024], ["Ga", 0.6609, 0.833, 0.0006], ["Ga", 0.4938, 0.0006, 0.995], ["Ga", 0.671, 0.3335, 0.0], ["Ga", 0.8297, 0.661, 0.0024], ["Ga", 0.833, 0.1648, 0.0001], ["N", 0.1665, 0.6686, 0.0133], ["N", 0.3312, 0.0009, 0.0118], ["N", 0.166, 0.1627, 0.013], ["N", 0.3271, 0.4964, 0.0147], ["N", 0.4991, 0.8402, 0.0131], ["N", 0.5029, 0.3346, 0.0132], ["N", 0.6646, 0.668, 0.0144], ["N", 0.8302, 0.9979, 0.0137], ["N", 0.663, 0.1613, 0.0121], ["N", 0.8362, 0.498, 0.0139], ["N", 0.9987, 0.8305, 0.0131], ["N", 0.9999, 0.3317, 0.0135], ["Ga", 0.166, 0.667, 0.0538], ["Ga", 0.3337, 0.9999, 0.053], ["Ga", 0.1669, 0.1661, 0.0538], ["Ga", 0.3319, 0.4992, 0.0548], ["Ga", 0.5005, 0.8357, 0.0538], ["Ga", 0.5005, 0.333, 0.054], ["Ga", 0.6665, 0.6674, 0.0547], ["Ga", 0.8331, 0.9999, 0.054], ["Ga", 0.6655, 0.1648, 0.0531], ["Ga", 0.834, 0.4992, 0.0543], ["Ga", 0.0008, 0.8335, 0.0539], ["Ga", 0.0002, 0.3333, 0.054], ["N", 0.0, 0.5, 0.0674], ["N", 0.1667, 0.8333, 0.0674], ["N", 0.0, 0.0, 0.0674], ["N", 0.1667, 0.3333, 0.0674], ["N", 0.3333, 0.6667, 0.0674], ["N", 0.3333, 0.1667, 0.0674], ["N", 0.5, 0.5, 0.0674], ["N", 0.6667, 0.8333, 0.0674], ["N", 0.5, 0.0, 0.0674], ["N", 0.6667, 0.3333, 0.0674], ["N", 0.8333, 0.6667, 0.0674], ["N", 0.8333, 0.1667, 0.0674], ["Ga", 0.0, 0.5, 0.1081], ["Ga", 0.1667, 0.8333, 0.1081], ["Ga", 0.0, 0.0, 0.1081], ["Ga", 0.1667, 0.3333, 0.1081], ["Ga", 0.3333, 0.6667, 0.1081], ["Ga", 0.3333, 0.1667, 0.1081], ["Ga", 0.5, 0.5, 0.1081], ["Ga", 0.6667, 0.8333, 0.1081], ["Ga", 0.5, 0.0, 0.1081], ["Ga", 0.6667, 0.3333, 0.1081], ["Ga", 0.8333, 0.6667, 0.1081], ["Ga", 0.8333, 0.1667, 0.1081], ["N", 0.1667, 0.6667, 0.1214], ["N", 0.3333, 1.0, 0.1214], ["N", 0.1667, 0.1667, 0.1214], ["N", 0.3333, 0.5, 0.1214], ["N", 0.5, 0.8333, 0.1214], ["N", 0.5, 0.3333, 0.1214], ["N", 0.6667, 0.6667, 0.1214], ["N", 0.8333, 1.0, 0.1214], ["N", 0.6667, 0.1667, 0.1214], ["N", 0.8333, 0.5, 0.1214], ["N", 0.0, 0.8333, 0.1214], ["N", 1.0, 0.3333, 0.1214], ["Ga", 0.1667, 0.6667, 0.1621], ["Ga", 0.3333, 1.0, 0.1621], ["Ga", 0.1667, 0.1667, 0.1621], ["Ga", 0.3333, 0.5, 0.1621], ["Ga", 0.5, 0.8333, 0.1621], ["Ga", 0.5, 0.3333, 0.1621], ["Ga", 0.6667, 0.6667, 0.1621], ["Ga", 0.8333, 1.0, 0.1621], ["Ga", 0.6667, 0.1667, 0.1621], ["Ga", 0.8333, 0.5, 0.1621], ["Ga", 0.0, 0.8333, 0.1621], ["Ga", 1.0, 0.3333, 0.1621], ["N", 0.0, 0.5, 0.1755], ["N", 0.1667, 0.8333, 0.1755], ["N", 0.0, 0.0, 0.1755], ["N", 0.1667, 0.3333, 0.1755], ["N", 0.3333, 0.6667, 0.1755], ["N", 0.3333, 0.1667, 0.1755], ["N", 0.5, 0.5, 0.1755], ["N", 0.6667, 0.8333, 0.1755], ["N", 0.5, 0.0, 0.1755], ["N", 0.6667, 0.3333, 0.1755], ["N", 0.8333, 0.6667, 0.1755], ["N", 0.8333, 0.1667, 0.1755], ["Ga", 0.0, 0.5, 0.2162], ["Ga", 0.1667, 0.8333, 0.2162], ["Ga", 0.0, 0.0, 0.2162], ["Ga", 0.1667, 0.3333, 0.2162], ["Ga", 0.3333, 0.6667, 0.2162], ["Ga", 0.3333, 0.1667, 0.2162], ["Ga", 0.5, 0.5, 0.2162], ["Ga", 0.6667, 0.8333, 0.2162], ["Ga", 0.5, 0.0, 0.2162], ["Ga", 0.6667, 0.3333, 0.2162], ["Ga", 0.8333, 0.6667, 0.2162], ["Ga", 0.8333, 0.1667, 0.2162], ["N", 0.1667, 0.6667, 0.2295], ["N", 0.3333, 1.0, 0.2295], ["N", 0.1667, 0.1667, 0.2295], ["N", 0.3333, 0.5, 0.2295], ["N", 0.5, 0.8333, 0.2295], ["N", 0.5, 0.3333, 0.2295], ["N", 0.6667, 0.6667, 0.2295], ["N", 0.8333, 1.0, 0.2295], ["N", 0.6667, 0.1667, 0.2295], ["N", 0.8333, 0.5, 0.2295], ["N", 0.0, 0.8333, 0.2295], ["N", 1.0, 0.3333, 0.2295], ["H", 0.3333, 1.0, 0.2507], ["H", 0.1667, 0.1667, 0.2507], ["H", 0.3333, 0.5, 0.2507], ["H", 0.5, 0.8333, 0.2507], ["H", 0.6667, 0.6667, 0.2507], ["H", 0.6667, 0.1667, 0.2507], ["H", 0.8333, 0.5, 0.2507], ["H", 0.0, 0.8333, 0.2507], ["H", 1.0, 0.3333, 0.2507], ["N", 0.5067, 0.3956, 0.7475], ["O", 0.6568, 0.3787, 0.8611], ["O", 0.5398, 0.4031, 0.926], ["Ti", 0.0126, 0.8463, 0.6489], ["Ti", 0.8649, 0.3608, 0.9415], ["Ga", 0.0956, 0.4675, 0.8486], ["Ti", 0.516, 0.348, 0.8866], ["O", 0.3661, 0.2012, 0.9596], ["N", 0.171, 0.0215, 0.6653], ["O", 0.1681, 0.8695, 0.6225], ["Ti", 0.285, 0.5579, 0.7534], ["Ga", 0.5539, 0.8776, 0.7795], ["N", 0.489, 0.0016, 0.6227], ["Ga", 0.1084, 0.3373, 0.7948], ["N", 0.1715, 0.242, 0.7253], ["O", 0.3504, 0.6645, 0.6197], ["O", 0.4534, 0.6952, 0.7672], ["Ti", 0.2045, 0.3481, 0.6902], ["Ga", 0.6186, 0.0776, 0.8337], ["N", 0.8269, 0.5262, 0.7239], ["N", 0.4896, 0.6824, 0.9099], ["O", 0.7288, 0.1369, 0.8643], ["N", 0.6549, 0.2039, 0.718], ["N", 0.5496, 0.5385, 0.8719], ["N", 0.6078, 0.9261, 0.8151], ["Ti", 0.5052, 0.5139, 0.7843], ["O", 0.7682, 0.7116, 0.9163], ["O", 0.5761, 0.2191, 0.9036], ["O", 0.3644, 0.2421, 0.8682], ["N", 0.5036, 0.68, 0.6635], ["O", 0.8694, 0.673, 0.623], ["O", 0.6364, 0.9577, 0.9147], ["Ga", 0.5302, 0.2163, 0.7422], ["N", 0.8574, 0.1831, 0.6251], ["Ga", 0.7016, 0.842, 0.8292], ["Ga", 0.8149, 0.004, 0.6438], ["N", 0.9648, 0.9823, 0.9608], ["O", 0.458, 0.5043, 0.9654], ["Ti", 0.5125, 0.3473, 0.6444], ["Ti", 0.8311, 0.7095, 0.7968], ["N", 0.2897, 0.4124, 0.7748], ["N", 0.8228, 0.5761, 0.8209], ["Ti", 0.0766, 0.0453, 0.8111], ["Ti", 0.6463, 0.7127, 0.8905], ["O", 0.6499, 0.4993, 0.6628], ["Ga", 0.9042, 0.547, 0.6455], ["N", 0.6955, 0.3332, 0.9606], ["O", 0.6473, 0.8203, 0.9614], ["O", 0.3042, 0.7666, 0.9197], ["Ti", 0.5308, 0.2044, 0.9414], ["Ti", 0.6724, 0.5473, 0.7331], ["Ga", 0.8088, 0.8163, 0.949], ["O", 0.8386, 0.8519, 0.6601], ["N", 0.0093, 0.4932, 0.622], ["O", 0.2573, 0.5447, 0.8643], ["O", 0.472, 0.4754, 0.6219], ["Ti", 0.861, 0.4228, 0.8145], ["N", 0.3329, 0.3251, 0.6702], ["N", 0.4778, 0.0189, 0.9539], ["O", 0.3629, 0.8765, 0.6661], ["Ti", 0.1651, 0.164, 0.6433], ["Ti", 0.4881, 0.6809, 0.7022], ["O", 0.9788, 0.2429, 0.7664], ["O", 0.1235, 0.0947, 0.7713], ["Ti", 0.0006, 0.1319, 0.7444], ["N", 0.8465, 0.3719, 0.6662], ["O", 0.4682, 0.1781, 0.6651], ["O", 0.1721, 0.0049, 0.8348], ["Ti", 0.9647, 0.5809, 0.7537], ["O", 0.9179, 0.4261, 0.8576], ["Ga", 0.5023, 0.2164, 0.8086], ["O", 0.428, 0.1469, 0.7744], ["Ti", 0.3394, 0.9916, 0.6438], ["Ti", 0.7784, 0.0568, 0.8931], ["Ga", 0.3697, 0.5236, 0.8874], ["O", 0.0084, 0.0223, 0.6225], ["O", 0.6979, 0.6413, 0.7656], ["O", 0.9918, 0.7058, 0.669], ["O", 0.6407, 0.3116, 0.6231], ["O", 0.3211, 0.531, 0.7167], ["O", 0.0553, 0.2131, 0.6684], ["Ti", 0.5211, 0.8825, 0.649], ["Ti", 0.4904, 0.8042, 0.9355], ["O", 0.2951, 0.3729, 0.9104], ["Ti", 0.348, 0.5324, 0.6406], ["O", 0.3491, 0.6884, 0.9645], ["O", 0.6107, 0.0015, 0.7527], ["O", 0.6609, 0.8705, 0.6217], ["O", 0.1655, 0.2891, 0.961], ["Ga", 0.6804, 0.6795, 0.6662], ["N", 0.834, 0.4691, 0.9128], ["N", 0.6321, 0.6585, 0.8145], ["O", 0.3491, 0.1421, 0.7248], ["O", 0.6478, 0.6624, 0.7073], ["O", 0.8879, 0.8941, 0.8118], ["O", 0.1677, 0.8216, 0.9592], ["O", 0.5231, 0.8483, 0.7096], ["O", 0.1762, 0.3468, 0.6216], ["O", 0.8685, 0.1873, 0.9614], ["Ga", 0.7085, 0.1975, 0.6462], ["O", 0.8528, 0.249, 0.909], ["O", 0.4489, 0.0799, 0.8368], ["O", 0.6902, 0.2478, 0.8129], ["N", 0.023, 0.5003, 0.9595], ["O", 0.2721, 0.9946, 0.8988], ["O", 0.9707, 0.7295, 0.7716], ["O", 0.137, 0.5843, 0.7506], ["Ga", 0.1812, 0.6607, 0.9483], ["O", 0.8016, 0.6546, 0.9644], ["Ti", 0.3539, 0.3599, 0.9446], ["Ga", 0.3047, 0.0551, 0.8631], ["Ga", 0.3034, 0.9297, 0.9306], ["Ti", 0.2954, 0.2422, 0.7523], ["O", 0.9382, 0.0707, 0.9087], ["Ga", 0.3185, 0.155, 0.6885], ["Ti", 0.6337, 0.5139, 0.8361], ["O", 0.1969, 0.4844, 0.6662], ["O", 0.8468, 0.056, 0.7217], ["Ti", 0.7793, 0.3373, 0.885], ["O", 0.7306, 0.8752, 0.8674], ["O", 0.0857, 0.2023, 0.8209], ["N", 0.0512, 0.4513, 0.8116], ["O", 0.8603, 0.4414, 0.776], ["Ga", 0.7326, 0.5264, 0.9354], ["Ga", 0.7848, 0.3705, 0.7019], ["N", 0.6769, 0.0301, 0.6682], ["Ti", 0.9928, 0.142, 0.9438], ["Ti", 0.0131, 0.3593, 0.6431], ["O", 0.3283, 0.1849, 0.6215], ["N", 0.5056, 0.3882, 0.8094], ["Ti", 0.6715, 0.0373, 0.7164]]}, "structure_after_r2scan": {"lattice_angstrom": [[9.567, 5.524, 0.0], [-9.567, 5.524, 0.0], [0.0, 0.0, 48.057]], "sites_fractional": [["Ga", 0.0001, 0.4999, 0.5843], ["Ga", 0.1685, 0.8367, 0.5843], ["Ga", 0.0006, 0.0016, 0.5832], ["Ga", 0.167, 0.3353, 0.5827], ["Ga", 0.3334, 0.6683, 0.582], ["Ga", 0.3339, 0.169, 0.5828], ["Ga", 0.4978, 0.4983, 0.5834], ["Ga", 0.6654, 0.8364, 0.5845], ["Ga", 0.5052, 0.0043, 0.5853], ["Ga", 0.6659, 0.3321, 0.5826], ["Ga", 0.8376, 0.6668, 0.5847], ["Ga", 0.8385, 0.1687, 0.5857], ["N", 0.1662, 0.6693, 0.5709], ["N", 0.3368, 0.0026, 0.5709], ["N", 0.1667, 0.1678, 0.5701], ["N", 0.3343, 0.5013, 0.5696], ["N", 0.5003, 0.8361, 0.5704], ["N", 0.5003, 0.3345, 0.5697], ["N", 0.6678, 0.6677, 0.5724], ["N", 0.834, 0.0004, 0.5707], ["N", 0.6714, 0.1679, 0.5708], ["N", 0.8328, 0.4998, 0.5704], ["N", 0.0016, 0.8356, 0.5707], ["N", 0.0011, 0.3342, 0.5699], ["Ga", 0.1661, 0.667, 0.53], ["Ga", 0.3342, 0.0001, 0.5302], ["Ga", 0.1666, 0.1669, 0.5296], ["Ga", 0.3333, 0.4999, 0.5294], ["Ga", 0.5004, 0.8344, 0.5299], ["Ga", 0.5001, 0.3335, 0.5294], ["Ga", 0.6672, 0.6671, 0.5306], ["Ga", 0.8334, 0.0006, 0.5301], ["Ga", 0.6676, 0.1664, 0.5302], ["Ga", 0.8335, 0.5, 0.5299], ["Ga", 0.0003, 0.8336, 0.53], ["Ga", 0.9995, 0.3331, 0.5299], ["N", 0.0, 0.5, 0.5165], ["N", 0.1667, 0.8333, 0.5165], ["N", 0.0, 0.0, 0.5165], ["N", 0.1667, 0.3333, 0.5165], ["N", 0.3333, 0.6667, 0.5165], ["N", 0.3333, 0.1667, 0.5165], ["N", 0.5, 0.5, 0.5165], ["N", 0.6667, 0.8333, 0.5165], ["N", 0.5, 0.0, 0.5165], ["N", 0.6667, 0.3333, 0.5165], ["N", 0.8333, 0.6667, 0.5165], ["N", 0.8333, 0.1667, 0.5165], ["Ga", 0.0, 0.5, 0.4758], ["Ga", 0.1667, 0.8333, 0.4758], ["Ga", 0.0, 0.0, 0.4758], ["Ga", 0.1667, 0.3333, 0.4758], ["Ga", 0.3333, 0.6667, 0.4758], ["Ga", 0.3333, 0.1667, 0.4758], ["Ga", 0.5, 0.5, 0.4758], ["Ga", 0.6667, 0.8333, 0.4758], ["Ga", 0.5, 0.0, 0.4758], ["Ga", 0.6667, 0.3333, 0.4758], ["Ga", 0.8333, 0.6667, 0.4758], ["Ga", 0.8333, 0.1667, 0.4758], ["N", 0.1667, 0.6667, 0.4624], ["N", 0.3333, 1.0, 0.4624], ["N", 0.1667, 0.1667, 0.4624], ["N", 0.3333, 0.5, 0.4624], ["N", 0.5, 0.8333, 0.4624], ["N", 0.5, 0.3333, 0.4624], ["N", 0.6667, 0.6667, 0.4624], ["N", 0.8333, 1.0, 0.4624], ["N", 0.6667, 0.1667, 0.4624], ["N", 0.8333, 0.5, 0.4624], ["N", 0.0, 0.8333, 0.4624], ["N", 1.0, 0.3333, 0.4624], ["Ga", 0.1667, 0.6667, 0.4217], ["Ga", 0.3333, 1.0, 0.4217], ["Ga", 0.1667, 0.1667, 0.4217], ["Ga", 0.3333, 0.5, 0.4217], ["Ga", 0.5, 0.8333, 0.4217], ["Ga", 0.5, 0.3333, 0.4217], ["Ga", 0.6667, 0.6667, 0.4217], ["Ga", 0.8333, 1.0, 0.4217], ["Ga", 0.6667, 0.1667, 0.4217], ["Ga", 0.8333, 0.5, 0.4217], ["Ga", 0.0, 0.8333, 0.4217], ["Ga", 1.0, 0.3333, 0.4217], ["N", 0.0, 0.5, 0.4084], ["N", 0.1667, 0.8333, 0.4084], ["N", 0.0, 0.0, 0.4084], ["N", 0.1667, 0.3333, 0.4084], ["N", 0.3333, 0.6667, 0.4084], ["N", 0.3333, 0.1667, 0.4084], ["N", 0.5, 0.5, 0.4084], ["N", 0.6667, 0.8333, 0.4084], ["N", 0.5, 0.0, 0.4084], ["N", 0.6667, 0.3333, 0.4084], ["N", 0.8333, 0.6667, 0.4084], ["N", 0.8333, 0.1667, 0.4084], ["Ga", 0.0, 0.5, 0.3677], ["Ga", 0.1667, 0.8333, 0.3677], ["Ga", 0.0, 0.0, 0.3677], ["Ga", 0.1667, 0.3333, 0.3677], ["Ga", 0.3333, 0.6667, 0.3677], ["Ga", 0.3333, 0.1667, 0.3677], ["Ga", 0.5, 0.5, 0.3677], ["Ga", 0.6667, 0.8333, 0.3677], ["Ga", 0.5, 0.0, 0.3677], ["Ga", 0.6667, 0.3333, 0.3677], ["Ga", 0.8333, 0.6667, 0.3677], ["Ga", 0.8333, 0.1667, 0.3677], ["N", 0.1667, 0.6667, 0.3543], ["N", 0.3333, 1.0, 0.3543], ["N", 0.1667, 0.1667, 0.3543], ["N", 0.3333, 0.5, 0.3543], ["N", 0.5, 0.8333, 0.3543], ["N", 0.5, 0.3333, 0.3543], ["N", 0.6667, 0.6667, 0.3543], ["N", 0.8333, 1.0, 0.3543], ["N", 0.6667, 0.1667, 0.3543], ["N", 0.8333, 0.5, 0.3543], ["N", 0.0, 0.8333, 0.3543], ["N", 1.0, 0.3333, 0.3543], ["H", 0.3333, 1.0, 0.3331], ["H", 0.1667, 0.1667, 0.3331], ["H", 0.3333, 0.5, 0.3331], ["H", 0.5, 0.8333, 0.3331], ["H", 0.6667, 0.6667, 0.3331], ["H", 0.6667, 0.1667, 0.3331], ["H", 0.8333, 0.5, 0.3331], ["H", 0.0, 0.8333, 0.3331], ["H", 1.0, 0.3333, 0.3331], ["Ga", 0.0038, 0.4991, 0.9989], ["Ga", 0.1655, 0.8331, 0.9985], ["Ga", 0.9961, 0.995, 0.9993], ["Ga", 0.1655, 0.3298, 0.9994], ["Ga", 0.3348, 0.6663, 0.0026], ["Ga", 0.3362, 0.1689, 0.9999], ["Ga", 0.4988, 0.5019, 0.0028], ["Ga", 0.6608, 0.8322, 0.0009], ["Ga", 0.4945, 0.0001, 0.9949], ["Ga", 0.6718, 0.3317, 0.0004], ["Ga", 0.83, 0.6607, 0.0014], ["Ga", 0.8342, 0.1647, 0.9997], ["N", 0.1661, 0.668, 0.0134], ["N", 0.3319, 0.0004, 0.012], ["N", 0.1661, 0.1627, 0.0127], ["N", 0.3273, 0.4957, 0.0147], ["N", 0.4988, 0.839, 0.0133], ["N", 0.5039, 0.3344, 0.0135], ["N", 0.6661, 0.6677, 0.0144], ["N", 0.8311, 0.9978, 0.0135], ["N", 0.664, 0.1595, 0.0124], ["N", 0.8366, 0.4984, 0.0136], ["N", 0.9986, 0.8301, 0.0127], ["N", 0.0011, 0.3315, 0.0133], ["Ga", 0.1657, 0.6668, 0.0538], ["Ga", 0.3338, 0.9997, 0.0531], ["Ga", 0.1666, 0.1661, 0.0536], ["Ga", 0.3315, 0.4989, 0.0547], ["Ga", 0.5005, 0.8358, 0.0538], ["Ga", 0.5008, 0.3331, 0.0541], ["Ga", 0.667, 0.6674, 0.0546], ["Ga", 0.8332, 0.0001, 0.0538], ["Ga", 0.6657, 0.1643, 0.0532], ["Ga", 0.8341, 0.4997, 0.054], ["Ga", 0.0005, 0.8334, 0.0536], ["Ga", 0.0004, 0.3334, 0.0537], ["N", 0.0, 0.5, 0.0674], ["N", 0.1667, 0.8333, 0.0674], ["N", 0.0, 0.0, 0.0674], ["N", 0.1667, 0.3333, 0.0674], ["N", 0.3333, 0.6667, 0.0674], ["N", 0.3333, 0.1667, 0.0674], ["N", 0.5, 0.5, 0.0674], ["N", 0.6667, 0.8333, 0.0674], ["N", 0.5, 0.0, 0.0674], ["N", 0.6667, 0.3333, 0.0674], ["N", 0.8333, 0.6667, 0.0674], ["N", 0.8333, 0.1667, 0.0674], ["Ga", 0.0, 0.5, 0.1081], ["Ga", 0.1667, 0.8333, 0.1081], ["Ga", 0.0, 0.0, 0.1081], ["Ga", 0.1667, 0.3333, 0.1081], ["Ga", 0.3333, 0.6667, 0.1081], ["Ga", 0.3333, 0.1667, 0.1081], ["Ga", 0.5, 0.5, 0.1081], ["Ga", 0.6667, 0.8333, 0.1081], ["Ga", 0.5, 0.0, 0.1081], ["Ga", 0.6667, 0.3333, 0.1081], ["Ga", 0.8333, 0.6667, 0.1081], ["Ga", 0.8333, 0.1667, 0.1081], ["N", 0.1667, 0.6667, 0.1214], ["N", 0.3333, 1.0, 0.1214], ["N", 0.1667, 0.1667, 0.1214], ["N", 0.3333, 0.5, 0.1214], ["N", 0.5, 0.8333, 0.1214], ["N", 0.5, 0.3333, 0.1214], ["N", 0.6667, 0.6667, 0.1214], ["N", 0.8333, 1.0, 0.1214], ["N", 0.6667, 0.1667, 0.1214], ["N", 0.8333, 0.5, 0.1214], ["N", 0.0, 0.8333, 0.1214], ["N", 1.0, 0.3333, 0.1214], ["Ga", 0.1667, 0.6667, 0.1621], ["Ga", 0.3333, 1.0, 0.1621], ["Ga", 0.1667, 0.1667, 0.1621], ["Ga", 0.3333, 0.5, 0.1621], ["Ga", 0.5, 0.8333, 0.1621], ["Ga", 0.5, 0.3333, 0.1621], ["Ga", 0.6667, 0.6667, 0.1621], ["Ga", 0.8333, 1.0, 0.1621], ["Ga", 0.6667, 0.1667, 0.1621], ["Ga", 0.8333, 0.5, 0.1621], ["Ga", 0.0, 0.8333, 0.1621], ["Ga", 1.0, 0.3333, 0.1621], ["N", 0.0, 0.5, 0.1755], ["N", 0.1667, 0.8333, 0.1755], ["N", 0.0, 0.0, 0.1755], ["N", 0.1667, 0.3333, 0.1755], ["N", 0.3333, 0.6667, 0.1755], ["N", 0.3333, 0.1667, 0.1755], ["N", 0.5, 0.5, 0.1755], ["N", 0.6667, 0.8333, 0.1755], ["N", 0.5, 0.0, 0.1755], ["N", 0.6667, 0.3333, 0.1755], ["N", 0.8333, 0.6667, 0.1755], ["N", 0.8333, 0.1667, 0.1755], ["Ga", 0.0, 0.5, 0.2162], ["Ga", 0.1667, 0.8333, 0.2162], ["Ga", 0.0, 0.0, 0.2162], ["Ga", 0.1667, 0.3333, 0.2162], ["Ga", 0.3333, 0.6667, 0.2162], ["Ga", 0.3333, 0.1667, 0.2162], ["Ga", 0.5, 0.5, 0.2162], ["Ga", 0.6667, 0.8333, 0.2162], ["Ga", 0.5, 0.0, 0.2162], ["Ga", 0.6667, 0.3333, 0.2162], ["Ga", 0.8333, 0.6667, 0.2162], ["Ga", 0.8333, 0.1667, 0.2162], ["N", 0.1667, 0.6667, 0.2295], ["N", 0.3333, 1.0, 0.2295], ["N", 0.1667, 0.1667, 0.2295], ["N", 0.3333, 0.5, 0.2295], ["N", 0.5, 0.8333, 0.2295], ["N", 0.5, 0.3333, 0.2295], ["N", 0.6667, 0.6667, 0.2295], ["N", 0.8333, 1.0, 0.2295], ["N", 0.6667, 0.1667, 0.2295], ["N", 0.8333, 0.5, 0.2295], ["N", 0.0, 0.8333, 0.2295], ["N", 1.0, 0.3333, 0.2295], ["H", 0.3333, 1.0, 0.2507], ["H", 0.1667, 0.1667, 0.2507], ["H", 0.3333, 0.5, 0.2507], ["H", 0.5, 0.8333, 0.2507], ["H", 0.6667, 0.6667, 0.2507], ["H", 0.6667, 0.1667, 0.2507], ["H", 0.8333, 0.5, 0.2507], ["H", 0.0, 0.8333, 0.2507], ["H", 1.0, 0.3333, 0.2507], ["N", 0.4863, 0.4041, 0.7483], ["O", 0.6458, 0.3891, 0.8643], ["O", 0.5493, 0.4078, 0.9277], ["Ti", 0.0118, 0.8278, 0.6491], ["Ti", 0.8612, 0.3574, 0.9414], ["Ga", 0.0742, 0.4491, 0.851], ["Ti", 0.49, 0.3431, 0.8876], ["O", 0.3728, 0.2038, 0.9607], ["N", 0.1753, 0.01, 0.6654], ["O", 0.1778, 0.863, 0.6229], ["Ti", 0.2746, 0.5388, 0.7536], ["Ga", 0.5246, 0.8608, 0.7796], ["N", 0.5132, 0.0149, 0.6251], ["Ga", 0.1, 0.3289, 0.7963], ["N", 0.1693, 0.2225, 0.7248], ["O", 0.3437, 0.6556, 0.6203], ["O", 0.4452, 0.6765, 0.7679], ["Ti", 0.1964, 0.3293, 0.6915], ["Ga", 0.6073, 0.0677, 0.833], ["N", 0.8111, 0.4986, 0.7249], ["N", 0.4657, 0.6602, 0.9125], ["O", 0.7082, 0.1233, 0.8648], ["N", 0.6496, 0.1705, 0.7182], ["N", 0.5319, 0.542, 0.8715], ["N", 0.6065, 0.9246, 0.8128], ["Ti", 0.4952, 0.5117, 0.784], ["O", 0.7568, 0.7144, 0.915], ["O", 0.5551, 0.2124, 0.903], ["O", 0.358, 0.2325, 0.865], ["N", 0.4999, 0.6655, 0.6634], ["O", 0.8745, 0.6708, 0.6222], ["O", 0.6415, 0.9252, 0.9136], ["Ga", 0.5022, 0.1173, 0.7441], ["N", 0.8539, 0.1689, 0.6255], ["Ga", 0.6999, 0.8397, 0.8275], ["Ga", 0.8257, 0.994, 0.6434], ["N", 0.9648, 0.9818, 0.96], ["O", 0.4602, 0.5064, 0.966], ["Ti", 0.5098, 0.3384, 0.6432], ["Ti", 0.8256, 0.698, 0.7968], ["N", 0.2771, 0.3996, 0.7761], ["N", 0.8099, 0.5629, 0.821], ["Ti", 0.0701, 0.0356, 0.8114], ["Ti", 0.6268, 0.7169, 0.8907], ["O", 0.6647, 0.4971, 0.6599], ["Ga", 0.8678, 0.5204, 0.6464], ["N", 0.6976, 0.3206, 0.9617], ["O", 0.6444, 0.818, 0.9622], ["O", 0.3037, 0.7685, 0.9197], ["Ti", 0.5346, 0.2042, 0.9417], ["Ti", 0.6645, 0.5335, 0.7347], ["Ga", 0.8042, 0.8181, 0.9484], ["O", 0.8421, 0.8403, 0.6607], ["N", 0.9903, 0.4786, 0.6229], ["O", 0.191, 0.4963, 0.8783], ["O", 0.4643, 0.4664, 0.622], ["Ti", 0.8499, 0.4125, 0.8154], ["N", 0.3288, 0.3139, 0.6707], ["N", 0.4775, 0.0177, 0.9539], ["O", 0.3685, 0.866, 0.6657], ["Ti", 0.1647, 0.1518, 0.6444], ["Ti", 0.4816, 0.6545, 0.7025], ["O", 0.9802, 0.2314, 0.7665], ["O", 0.121, 0.0841, 0.7723], ["Ti", 0.0024, 0.1163, 0.746], ["N", 0.825, 0.3445, 0.6665], ["O", 0.4689, 0.1723, 0.6652], ["O", 0.1618, 0.9889, 0.8349], ["Ti", 0.9538, 0.5596, 0.7543], ["O", 0.8914, 0.4052, 0.857], ["Ga", 0.4899, 0.2131, 0.8098], ["O", 0.4164, 0.1498, 0.7746], ["Ti", 0.3446, 0.9848, 0.6444], ["Ti", 0.7741, 0.0509, 0.8922], ["Ga", 0.352, 0.5097, 0.8882], ["O", 0.0071, 0.0128, 0.6228], ["O", 0.6939, 0.6352, 0.7656], ["O", 0.9816, 0.6855, 0.6689], ["O", 0.6361, 0.3184, 0.621], ["O", 0.3097, 0.5126, 0.7161], ["O", 0.0501, 0.1947, 0.6683], ["Ti", 0.5266, 0.8661, 0.6509], ["Ti", 0.4824, 0.7939, 0.9362], ["O", 0.3165, 0.3515, 0.9082], ["Ti", 0.3356, 0.5181, 0.6408], ["O", 0.3433, 0.6849, 0.9649], ["O", 0.5256, 0.9665, 0.7518], ["O", 0.6629, 0.8614, 0.6225], ["O", 0.1723, 0.292, 0.9601], ["Ga", 0.6806, 0.6699, 0.6661], ["N", 0.8304, 0.4642, 0.9128], ["N", 0.6273, 0.655, 0.8143], ["O", 0.3538, 0.1271, 0.7252], ["O", 0.6434, 0.6412, 0.7062], ["O", 0.8829, 0.8851, 0.811], ["O", 0.168, 0.8213, 0.9595], ["O", 0.5213, 0.8222, 0.711], ["O", 0.1707, 0.3405, 0.6216], ["O", 0.8764, 0.188, 0.9613], ["Ga", 0.6964, 0.1687, 0.6457], ["O", 0.8212, 0.2306, 0.9099], ["O", 0.4368, 0.0673, 0.8362], ["O", 0.6756, 0.2408, 0.8136], ["N", 0.0221, 0.4977, 0.9593], ["O", 0.2612, 0.989, 0.899], ["O", 0.962, 0.7098, 0.7715], ["O", 0.1264, 0.5642, 0.7514], ["Ga", 0.1772, 0.6589, 0.9477], ["O", 0.8031, 0.6571, 0.9632], ["Ti", 0.3649, 0.3603, 0.9451], ["Ga", 0.2951, 0.0443, 0.863], ["Ga", 0.3029, 0.9306, 0.9307], ["Ti", 0.3078, 0.2348, 0.7535], ["O", 0.9426, 0.0837, 0.9074], ["Ga", 0.3189, 0.1463, 0.6896], ["Ti", 0.6199, 0.5088, 0.8364], ["O", 0.1848, 0.4676, 0.6664], ["O", 0.8299, 0.0262, 0.7266], ["Ti", 0.7565, 0.3265, 0.8853], ["O", 0.7234, 0.8727, 0.8658], ["O", 0.0756, 0.1902, 0.8218], ["N", 0.0452, 0.4433, 0.8138], ["O", 0.8556, 0.4195, 0.7767], ["Ga", 0.7395, 0.5424, 0.9317], ["Ga", 0.7677, 0.3429, 0.7031], ["N", 0.6832, 0.0082, 0.6703], ["Ti", 0.9981, 0.1434, 0.9431], ["Ti", 0.0036, 0.3514, 0.6437], ["O", 0.3298, 0.1786, 0.6216], ["N", 0.4928, 0.384, 0.8101], ["Ti", 0.6686, 0.0116, 0.7131]]}, "definitions": "The barrier for holes is the channel's valence edge less the insulator's, and that for electrons is the insulator's conduction edge less the channel's. By our own rule, the glass's valence edge passes over one filled level for every 20 anions, which in oxides usually puts it 0.2 to 0.7 eV under the highest, and with nitrogen can put it further. Its conduction edge passes over up to as many empty levels that are spread over fewer than ten atoms.", "run_times": ["r²SCAN and HSE06 on the channel's crystal (4 atoms): 11 s on 16 vCPUs (Intel Xeon).", "melt, quench and vibrations of the glass with PET-MAD, 6 runs (115 atoms): 1,394 to 2,117 s each on 4 vCPUs (AMD EPYC, Intel Xeon).", "r²SCAN relaxation of the glass in the DFT code, 6 runs (115 atoms): 445 to 1,252 s each on 16 vCPUs (AMD EPYC, Intel Xeon).", "levels of the glass in the DFT code, once with HSE06 and twice with dielectric-dependent PBE0, 6 runs (115 atoms): 505 to 1,079 s each on 16 vCPUs (AMD EPYC, Intel Xeon).", "melt and quench of the insulator on the channel with PET-MAD, 10 runs (299 atoms): 1,449 to 1,948 s each on 16 vCPUs (AMD EPYC).", "r²SCAN relaxation of the stack in the DFT code, 10 runs (389 atoms): 359 to 1,301 s each on 16 vCPUs (AMD EPYC, Intel Xeon)."]}